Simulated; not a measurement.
{"material": "amorphous Ge₂₃Sb₁₈Si₁₈Se₄₁", "nominal_atomic_percent": {"Ge": 23.0, "Sb": 18.0, "Se": 41.0, "Si": 18.0}, "how_its_cells_were_made": "A learned potential (a NEP) cooled 6 melts of about 100 atoms (starting temperature 1200 K) at 0.7 K/ps, under 0.3 GPa, and another, PET-MAD, annealed them. VASP, in r²SCAN+rVV10 without spin, then relaxed each glass's atoms and volume at 0 K. The melts were cooled under a load, which was chosen to bring six trial glasses near their measured densities. So fast a quench leaves more disorder than a real glass has, and the composition may really crystallise or unmix.", "cell": "Number 3 of 6. One cell's values scatter about the glass's.", "atoms_in_the_cell": {"Ge": 23, "Sb": 18, "Se": 41, "Si": 18}, "structure": {"method": "A learned potential's quench, last relaxed in r²SCAN+rVV10 by our DFT code.", "cubic_cell_side_angstrom": 14.352, "positions_angstrom": {"Ge": [[1.0, 10.84, 8.63], [11.83, 0.93, 4.6], [1.69, 4.03, 8.19], [8.55, 10.67, 12.43], [10.44, 12.41, 12.52], [10.0, 14.35, 11.05], [10.06, 13.32, 0.47], [1.48, 5.59, 6.31], [1.43, 0.02, 9.72], [0.28, 2.14, 9.11], [8.85, 1.34, 6.59], [3.76, 0.61, 10.36], [11.16, 1.17, 0.52], [11.41, 12.09, 6.33], [8.48, 13.41, 7.85], [5.96, 0.65, 13.64], [12.17, 1.91, 8.71], [0.61, 12.98, 11.64], [12.86, 11.78, 12.21], [14.01, 7.62, 11.16], [7.86, 2.78, 4.87], [7.59, 13.49, 0.46], [11.1, 2.29, 6.53]], "Sb": [[2.21, 10.89, 11.15], [12.27, 2.57, 2.52], [7.44, 0.24, 10.33], [4.41, 13.2, 12.28], [14.09, 7.65, 6.27], [1.34, 9.48, 13.66], [4.26, 3.93, 8.84], [9.85, 13.53, 4.48], [3.91, 2.97, 11.54], [2.01, 13.94, 13.73], [13.42, 12.55, 1.73], [0.0, 7.96, 3.3], [2.81, 11.48, 0.71], [4.82, 1.27, 7.92], [7.43, 2.5, 8.56], [10.76, 11.7, 2.49], [0.61, 4.26, 4.22], [6.78, 2.54, 11.99]], "Se": [[11.67, 4.59, 6.04], [12.86, 1.27, 13.13], [9.63, 10.98, 7.8], [5.57, 6.02, 2.8], [2.38, 5.74, 0.71], [3.91, 9.21, 3.71], [1.61, 12.97, 7.76], [0.29, 1.72, 1.89], [1.87, 6.76, 11.12], [13.02, 10.28, 8.58], [4.83, 1.92, 1.02], [13.84, 14.13, 5.17], [2.63, 13.54, 3.55], [7.24, 11.13, 10.41], [11.56, 9.43, 0.34], [1.71, 9.43, 6.56], [11.58, 13.99, 9.25], [4.76, 8.35, 10.86], [7.78, 5.05, 5.72], [8.14, 9.9, 4.52], [6.66, 13.5, 2.67], [5.56, 2.24, 4.59], [8.38, 2.56, 2.53], [13.09, 6.48, 13.07], [7.15, 11.17, 14.33], [10.98, 8.76, 10.92], [2.26, 2.4, 4.94], [13.2, 6.33, 9.31], [6.55, 12.57, 6.56], [10.29, 6.99, 3.59], [6.24, 8.96, 7.52], [11.08, 3.41, 10.26], [0.38, 3.27, 11.25], [3.83, 6.17, 6.09], [8.15, 7.38, 10.28], [9.39, 6.85, 13.69], [4.84, 8.68, 0.3], [11.94, 10.07, 4.91], [9.72, 2.76, 13.72], [9.95, 7.67, 7.02], [5.69, 5.57, 13.39]], "Si": [[1.05, 0.8, 3.87], [8.12, 8.25, 12.41], [9.87, 5.9, 5.58], [10.97, 1.95, 12.0], [6.35, 1.4, 2.63], [13.0, 9.84, 10.81], [13.46, 10.71, 14.24], [1.72, 9.74, 4.1], [10.08, 8.76, 5.02], [0.71, 5.15, 9.98], [11.32, 7.89, 13.04], [1.84, 6.14, 2.91], [3.79, 6.89, 3.95], [7.65, 10.61, 6.65], [1.3, 11.75, 2.85], [5.85, 7.8, 12.81], [4.55, 6.46, 0.81], [6.66, 9.03, 9.75]]}}, "density": {"method": "The volume that VASP's r²SCAN+rVV10 gave after the learned potential's quench.", "known_error": "It was about 4% under the measured density in 32 chalcogenide glasses and films.", "g_per_cm3": 4.27}, "thermal_conductivity": {"method": "Calculated by the harmonic theory of Allen and Feldman, in r²SCAN+rVV10 without spin, by our plane-wave PAW DFT code. That relaxed the cell's atoms again at its volume, to 0.003 eV/Å, and found its force constants by perturbation theory, at 300 eV and Γ. They were interpolated to 4×4×4 wavevectors. The long-ranged forces of the Born charges are left out in this cell, where the filled and empty levels at that k-point, which may be a defect's, lie within 0.5 eV, and the levels there are smeared by 0.05 eV. A mode's diffusivity sums its couplings to the others by the heat flux, and we gave that sum's delta function a Gaussian's standard deviation of 0.46 meV, which is four spacings of the lower half of the modes. The modes have Bose–Einstein statistics, and the structure is frozen at every temperature. Anharmonicity, the long free paths of sound waves, any electrons' heat and a film's interfaces are left out.", "known_error": "It usually reads low, and it failed its check on changes. For about 35 chalcogenide glasses and films at room temperature, it gave a median of about 0.75 of the measured value, and 0.6 to 1.15 for eight in ten. Most bulk selenides read about 0.7, as did Ge₂Sb₂Te₅, the best-measured film, while one laboratory's films and two Te-rich glasses mostly read high. It followed the changes among bulk Ge–Ga–Se glasses, but among like tellurides it did worse than assuming none. Other temperatures are unchecked, and many such glasses soften or crystallise below 600 K.", "at_300_k_w_per_m_k": 0.158, "along_x_y_and_z_at_300_k_w_per_m_k": [0.141, 0.166, 0.168], "by_temperature_w_per_m_k": {"100 K": 0.141, "150 K": 0.15, "200 K": 0.155, "250 K": 0.157, "300 K": 0.158, "400 K": 0.16, "500 K": 0.161, "600 K": 0.161}}, "run_times": ["r²SCAN+rVV10 relaxation, perturbation theory and Allen–Feldman sums in our DFT code (100 atoms): 871 s on 16 vCPUs (AMD EPYC)."]}